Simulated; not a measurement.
{"formula": "Ta3Nb", "space_group": "Fm-3m", "property": "Bader charges", "method": {"name": "r²SCAN, with Bader's analysis of the density", "program": "our DFT code", "known_error": "In our tests on over 100 crystals, our DFT code's and VASP's mean charges of an element differed by 0.01 e in the median, and by about 0.3 e at most, in perchlorates, where our DFT code's match a calculation with all the electrons."}, "notes": ["Sites are numbered by element in the order of the structure's list, and are given only where an element's atoms differ by 0.05 e or more.", "A Bader charge is not an oxidation state: in a salt it's usually smaller, and in an alloy it also counts how the atoms share the space.", "Our own script averages the atoms' charges, and gives any maximum of the density on a bond between two like atoms of a non-metal or metalloid to those atoms.", "Electrons between the atoms, as in an electride, count as an atom's unless the density has a maximum there.", "The values leave out spin–orbit coupling."], "values": {"mean_charges_e": {"Ta": -0.07, "Nb": 0.22}, "charges_of_unlike_sites_e": {"Ta1": -0.13, "Ta2": -0.04}, "mean_basin_volumes_Å3": {"Ta": 18.5, "Nb": 16.7}}, "structure": {"cell": {"a": 6.61}, "sites": [["Ta", "4a", 0, 0, 0], ["Ta", "8c", 0.25, 0.25, 0.25], ["Nb", "4b", 0.5, 0.5, 0.5]], "relaxed_in": "r²SCAN", "starting_structure": "a calculated one from the Open Quantum Materials Database"}, "ground_state": {"method": "r²SCAN", "program": "our DFT code", "energy_above_hull_meV_per_atom": 10, "magnetic_order": "none"}, "run_times": {"this_property": ["Our DFT code, r²SCAN single point with Bader charges (4 atoms, 14×14×14 k-mesh): 15 s on 4 vCPUs (AMD EPYC)."]}}